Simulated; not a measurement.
{"material": "amorphous Ga₂₈Si₂₀Ge₈Se₄₄", "nominal_atomic_percent": {"Ga": 28.0, "Ge": 8.0, "Se": 44.0, "Si": 20.0}, "how_its_cells_were_made": "A learned potential (a NEP) cooled 6 melts of about 100 atoms (starting temperature 1200 K) at 0.7 K/ps, under 0.3 GPa, and another, PET-MAD, annealed them. VASP, in r²SCAN+rVV10 without spin, then relaxed each glass's atoms and volume at 0 K. The melts were cooled under a load, which was chosen to bring six trial glasses near their measured densities. So fast a quench leaves more disorder than a real glass has, and the composition may really crystallise or unmix.", "cell": "Number 6 of 6. One cell's values scatter about the glass's.", "atoms_in_the_cell": {"Ga": 28, "Ge": 8, "Se": 44, "Si": 20}, "structure": {"method": "A learned potential's quench, last relaxed in r²SCAN+rVV10 by our DFT code.", "cubic_cell_side_angstrom": 13.505, "positions_angstrom": {"Ga": [[6.95, 3.97, 6.73], [0.49, 2.76, 3.11], [7.94, 7.84, 10.95], [8.39, 5.63, 0.65], [10.52, 9.46, 9.97], [0.65, 8.57, 9.85], [13.27, 10.67, 3.62], [2.07, 6.32, 1.94], [7.7, 0.16, 2.84], [5.25, 4.85, 11.21], [8.71, 4.43, 3.92], [10.66, 3.85, 5.42], [5.4, 5.36, 3.46], [5.97, 1.13, 7.27], [11.63, 4.62, 13.36], [8.26, 11.28, 12.27], [7.48, 11.2, 8.49], [3.92, 3.14, 1.03], [1.93, 13.41, 4.92], [4.24, 8.91, 3.5], [0.89, 1.02, 9.82], [10.31, 8.27, 3.61], [9.09, 1.65, 13.11], [4.16, 12.01, 2.15], [12.32, 1.3, 2.07], [13.47, 11.68, 8.07], [11.03, 9.1, 13.26], [2.12, 11.85, 12.65]], "Ge": [[2.3, 11.53, 8.7], [1.09, 11.26, 1.47], [9.82, 3.91, 10.16], [4.5, 13.44, 5.64], [6.67, 1.0, 9.79], [5.08, 2.98, 3.16], [9.89, 6.07, 6.91], [3.7, 11.28, 6.7]], "Se": [[0.63, 3.31, 9.36], [4.91, 2.25, 11.01], [11.44, 2.16, 13.36], [7.76, 1.89, 5.83], [8.46, 9.05, 8.84], [12.12, 5.92, 8.36], [9.0, 1.59, 10.62], [13.39, 12.28, 5.56], [1.49, 0.81, 12.32], [9.82, 9.89, 1.76], [7.56, 3.22, 0.61], [3.06, 6.82, 13.36], [7.33, 9.17, 12.83], [3.5, 9.81, 1.39], [2.71, 10.13, 4.89], [6.66, 8.97, 3.56], [7.11, 5.84, 5.19], [9.1, 12.52, 7.42], [4.24, 9.08, 10.85], [6.17, 6.45, 1.32], [4.59, 3.32, 7.22], [1.62, 2.36, 5.32], [12.86, 8.29, 4.07], [11.37, 2.34, 7.15], [5.85, 10.17, 6.93], [10.04, 9.35, 5.73], [10.62, 11.18, 11.7], [7.91, 13.18, 0.29], [3.11, 5.38, 10.18], [4.46, 12.66, 13.21], [12.45, 13.25, 9.51], [0.06, 5.24, 12.05], [12.72, 4.65, 4.1], [2.08, 8.01, 7.93], [13.41, 8.93, 0.32], [10.96, 1.23, 4.1], [2.93, 0.32, 8.81], [12.27, 12.66, 0.9], [12.35, 9.52, 8.38], [1.64, 3.95, 1.4], [2.18, 13.44, 2.52], [5.64, 7.01, 8.15], [6.56, 12.14, 10.49], [3.42, 6.65, 3.99]], "Si": [[10.62, 7.5, 11.51], [11.88, 5.53, 2.05], [3.71, 7.36, 9.34], [3.71, 1.34, 12.89], [9.01, 11.37, 5.45], [6.79, 10.81, 4.85], [11.96, 3.65, 8.89], [9.73, 6.16, 2.61], [8.41, 4.88, 8.47], [13.4, 7.34, 2.01], [6.86, 5.99, 9.81], [5.75, 12.59, 3.8], [3.97, 2.29, 5.19], [9.69, 5.43, 12.13], [9.74, 12.83, 3.75], [7.44, 2.55, 2.97], [2.24, 10.22, 10.75], [4.67, 5.22, 13.5], [11.25, 11.51, 2.6], [12.71, 6.78, 10.68]]}}, "density": {"method": "The volume that VASP's r²SCAN+rVV10 gave after the learned potential's quench.", "known_error": "It was about 4% under the measured density in 32 chalcogenide glasses and films.", "g_per_cm3": 4.43}, "thermal_conductivity": {"method": "Calculated by the harmonic theory of Allen and Feldman, in r²SCAN+rVV10 without spin, by our plane-wave PAW DFT code. That relaxed the cell's atoms again at its volume, to 0.003 eV/Å, and found its force constants by perturbation theory, at 420 eV and Γ. They were interpolated to 4×4×4 wavevectors. The long-ranged forces of the Born charges are left out in this cell, where the filled and empty levels at that k-point, which may be a defect's, lie within 0.5 eV, and the levels there are smeared by 0.05 eV. A mode's diffusivity sums its couplings to the others by the heat flux, and we gave that sum's delta function a Gaussian's standard deviation of 0.52 meV, which is four spacings of the lower half of the modes. The modes have Bose–Einstein statistics, and the structure is frozen at every temperature. Anharmonicity, the long free paths of sound waves, any electrons' heat and a film's interfaces are left out.", "known_error": "It usually reads low, and it failed its check on changes. For about 35 chalcogenide glasses and films at room temperature, it gave a median of about 0.75 of the measured value, and 0.6 to 1.15 for eight in ten. Most bulk selenides read about 0.7, as did Ge₂Sb₂Te₅, the best-measured film, while one laboratory's films and two Te-rich glasses mostly read high. It followed the changes among bulk Ge–Ga–Se glasses, but among like tellurides it did worse than assuming none. Other temperatures are unchecked, and many such glasses soften or crystallise below 600 K.", "at_300_k_w_per_m_k": 0.247, "along_x_y_and_z_at_300_k_w_per_m_k": [0.247, 0.262, 0.232], "by_temperature_w_per_m_k": {"100 K": 0.211, "150 K": 0.231, "200 K": 0.24, "250 K": 0.245, "300 K": 0.247, "400 K": 0.25, "500 K": 0.251, "600 K": 0.252}}, "run_times": ["r²SCAN+rVV10 relaxation, perturbation theory and Allen–Feldman sums in our DFT code (100 atoms): 2,439 s on 16 vCPUs (AMD EPYC)."]}